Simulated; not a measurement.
{"molecule": "FeBr", "what": "How iron monobromide ionises, takes up an electron and breaks into ions, in the gas", "formula": "BrFe", "about": "Each species is calculated as one molecule in vacuum, in its lowest form found. Molecules are chosen to fill series, and some have never been made.", "series": ["The ions of MBr, in the gas", "The ions of FeX, in the gas", "The ions of FeBrₙ, in the gas", "The ions of FeBr(CO)ₙ, in the gas", "Ions by the loss of Br from MBr, in the gas", "Ions by the loss of X from FeX, in the gas", "Ions by the loss of Br from FeBrₙ, in the gas", "Ions by the loss of Br from FeBr(CO)ₙ, in the gas"], "method": {"program": "PySCF 2.15.1, with density fitting. Our own code converges most of its orbitals, by direct minimisation, moves the atoms, and does some of its sums in a faster order.", "structures": "Relaxed in ωB97X-D3(BJ) and def2-TZVP (def2-SVP on C and H past 12 atoms), with core potentials beyond Kr, and with diffuse s and p functions for an anion. Differences of its forces gave the harmonic vibrations. Hirshfeld's charges and spins rest on spherical, spin-restricted Hartree–Fock atoms in their ground configurations, with fractional fillings.", "search": "A neutral's shapes, conformers and spins were searched with the learned potential OrbMol-v2, and then with DFT. Each ion was relaxed in its likely spins, first in def2-SVP, from the neutral's structure, from forms that the potential proposed and, with up to 8 atoms, from stretched and bent ones. It's the lowest form that any start reached, even if its bonds changed. Other isomers weren't searched for, and may lie lower.", "energies": "Differences of single points on those structures, with all electrons and scalar relativity (X2C), in x2c-TZVPPall with diffuse s, p and d functions (on H, x2c-TZVPall with a diffuse s). Each electronic state is the lowest found in ωB97X-D3(BJ), and the other methods start from it. Open shells are unrestricted, and so is a singlet where that was found to lower it. The main method is ωB97M-V, whose VV10 term is added after convergence, and B2GP-PLYP is a double hybrid. Each species has the spin that is lowest in ωB97M-V, unless all three other functionals put another lower. PBE0, and r²SCAN more so, tend to spread a hole or an extra electron too widely, which makes such ions too stable. An anion counts only if it holds its electron, in ωB97M-V and at its own structure, since the energy of one that doesn't depends on the basis.", "CCSD(T)": "On BHandHLYP's determinant of the same state, in x2c-QZVPPall with diffuse s to f functions (on H, x2c-TZVPPall with diffuse s and p). The empty orbitals are cut to the natural ones with fillings over about 10⁻⁴, and MP2 adds the rest. The valence is correlated, with the outer core of groups 1 to 12 and the filled d shell of groups 13 and 14. It isn't extrapolated to a complete basis.", "shared_terms": "Every method's value includes the same spin–orbit shift, from two-component X2C with Boettger's screening, in a split-valence basis, with 30% exact and 70% non-collinear Slater exchange, whose spin part is scaled where a transition metal's spin would otherwise change. In tests that scaling itself lowered a state by up to 0.14 eV (2% of an ionisation energy), and which states had it isn't recorded. The shift can also miss much of a degenerate level's lowering, which matters most in small radicals of heavy metals. Adiabatic values and thresholds are for 0 K, with the same unscaled zero-point energies. Vertical ones have none. An affinity is positive where the anion lies below the neutral.", "neutrals_whose_search_was_refined_in_PBE0-D3(BJ)_in_dft": ["FeBr"]}, "checks_against_measurements": ["On 24 measured vertical ionisation energies of transition metals' compounds (d⁰ and d¹⁰ halides and oxides, metallocenes and two carbonyls), ωB97M-V is off by a mean of 0.22 eV (2.3%), which passes the limit of 5% that was set beforehand, as do its trends. It had no case like this one, so this counts as unchecked.", "On 23 measured adiabatic ionisation energies of transition metals' compounds (small oxides, carbonyls, Cp compounds and three monofluorides), ωB97M-V is off by a mean of 0.22 eV (2.9%), which passes the limit of 5% that was set beforehand, as do its trends. It had no case like this one, so this counts as unchecked.", "On 36 measured adiabatic electron affinities of transition metals' compounds (mostly oxides and carbonyls, with only two halides), ωB97M-V is off by a mean of 0.20 eV (9.8%), which passes the limit of 12% that was set beforehand, as do its trends. It had no case like this one, so this counts as unchecked.", "On 14 measured vertical detachment energies (two thirds of them of metal halides' closed-shell anions), ωB97M-V is off by a mean of 0.13 eV (2.7%), but that is too few to judge. It gave no value for 1 more. Its mean signed error is -2.0%, and its largest is 0.22 eV. Its differences between related molecules are 17% off, and 5 of the 5 that are clearly not zero have the right sign. The other methods' mean errors are PBE0-D3(BJ) 11.1% on 14, r²SCAN-D4 15.0% on 14, B2GP-PLYP-D3(BJ) 5.4% on 14, CCSD(T) 1.2% on 14.", "On 16 measured thresholds of dissociative ionisation (of halomethanes, three hydrides and three carbonyls), ωB97M-V is off by a mean of 0.25 eV (2.1%), which passes the limit of 3% that was set beforehand, as do its trends. It had no case like this one, so this counts as unchecked.", "Vertical affinities and the other thresholds have no check of their own."], "check_of_the_search": "120 of these molecules, of up to 25 atoms, were drawn at random and calculated again from other starts, with twice the search. Of 63 main-group ones, 59 kept their ionisation energies and adiabatic affinity within 0.05 eV (about 0.5% of an ionisation energy), and in 1 a value changed by over 0.2 eV or only one search found the ion. Of 57 with a transition metal, 54 kept their ionisation energies and adiabatic affinity within 0.05 eV (about 0.5% of an ionisation energy), and in none a value changed by over 0.2 eV or only one search found the ion.", "check_in_a_second_code": "Psi4 1.11 repeated ωB97M-V's single points for 56 small molecules drawn at random, from its own first guess and with no search for the electronic state. Of 99 adiabatic ionisation energies and affinities, 88 agree within 0.02 eV (about 0.2% of an ionisation energy, or 1% of an affinity), and 9 differ by over 0.1 eV. In 8 of those Psi4's total energies are the higher, as they would be if it stopped in a higher state. The median difference is 0.3 meV. ", "doubts": ["Some of these results are doubtful; see the notes after them."], "ionisation": {"vertical_ionisation_energy": {"eV": {"ωB97M-V": 7.85, "PBE0-D3(BJ)": 7.97, "r²SCAN-D4": 7.98, "B2GP-PLYP-D3(BJ)": 7.99, "CCSD(T)": 8.04}, "agreement": "They agree on its sign, and span 0.19 eV (2% of ωB97M-V's).", "of_which_eV": {"spin–orbit": -0.01}}, "adiabatic_ionisation_energy": {"eV": {"ωB97M-V": 7.71, "PBE0-D3(BJ)": 7.83, "r²SCAN-D4": 7.83, "B2GP-PLYP-D3(BJ)": 7.87, "CCSD(T)": 7.9}, "agreement": "They agree on its sign, and span 0.19 eV (2% of ωB97M-V's).", "of_which_eV": {"zero-point": 0.01, "spin–orbit": -0.01}}, "the_ion's_relaxation_from_the_neutral's_structure_in_ωB97M-V_eV": -0.15, "the_orbital_that_is_emptied_in_ωB97M-V": {"percent_on": {"Fe 4s": 71, "Br 4p": 15, "beyond the free atoms' filled and partly filled shells": 12}, "rms_radius_Å": 1.9, "without_that_electron_it_is_a": "quintet"}}, "attachment": {"vertical_electron_affinity": {"eV": {"ωB97M-V": 1.78, "PBE0-D3(BJ)": 1.55, "r²SCAN-D4": 1.72, "B2GP-PLYP-D3(BJ)": 1.48, "CCSD(T)": 1.66}, "agreement": "They agree on its sign, and span 0.30 eV (17% of ωB97M-V's).", "of_which_eV": {"spin–orbit": 0.0}}, "adiabatic_electron_affinity": {"eV": {"ωB97M-V": 1.82, "PBE0-D3(BJ)": 1.59, "r²SCAN-D4": 1.73, "B2GP-PLYP-D3(BJ)": 1.56, "CCSD(T)": 1.71}, "agreement": "They agree on its sign, and span 0.26 eV (14% of ωB97M-V's).", "of_which_eV": {"zero-point": 0.01, "spin–orbit": 0.0}}, "anion's_vertical_detachment_energy": {"eV": {"ωB97M-V": 1.87, "PBE0-D3(BJ)": 1.63, "r²SCAN-D4": 1.8, "B2GP-PLYP-D3(BJ)": 1.59, "CCSD(T)": 1.76}, "agreement": "They agree on its sign, and span 0.28 eV (15% of ωB97M-V's).", "of_which_eV": {"spin–orbit": 0.0}}, "the_ion's_relaxation_from_the_neutral's_structure_in_ωB97M-V_eV": -0.04, "the_extra_electron's_orbital_in_the_relaxed_anion_in_ωB97M-V": {"percent_on": {"Fe 4s": 68, "Fe 3d": 25, "beyond the free atoms' filled and partly filled shells": 4}, "rms_radius_Å": 1.9, "without_that_electron_it_is_a": "sextet"}}, "breaking": {"a_threshold_is": "The least energy that an electron has to bring, for two parts at rest in their lowest forms. An ion can appear later than that, since no barrier or rate of breaking is calculated, and attachment happens only at the molecule's resonances, which aren't calculated either. A negative threshold means that the step gives out energy. To break a bond into neutrals or an ion pair, an electron usually has to excite the molecule first, which can take several eV more than the energy given. Only the breaks that are listed were calculated, and another, such as one within a ligand or the loss of H2 or HX, may need less.", "breaks": [{"parts": [{"species": "Fe", "name": "iron atom", "spins": {"Fe": "quintet", "Fe⁺": "sextet", "Fe⁻": "quartet"}, "in_ωB97M-V_eV": {"adiabatic ionisation energy": 8.07, "adiabatic electron affinity": 0.11}}, {"species": "Br", "name": "bromine atom", "spins": {"Br": "doublet", "Br⁺": "triplet", "Br⁻": "singlet"}, "in_ωB97M-V_eV": {"adiabatic ionisation energy": 11.71, "adiabatic electron affinity": 3.23}}], "thresholds": [{"bond dissociation energy at 0 K": "FeBr → Fe + Br", "eV": {"ωB97M-V": 2.66, "PBE0-D3(BJ)": 3.11, "r²SCAN-D4": 3.31, "B2GP-PLYP-D3(BJ)": 2.81, "CCSD(T)": 2.83}, "agreement": "They agree on its sign, and span 0.65 eV (24% of ωB97M-V's).", "of_which_eV": {"zero-point": -0.02, "spin–orbit": -0.15}}, {"dissociative ionisation": "e⁻ + FeBr → Fe⁺ + Br + 2 e⁻", "eV": {"ωB97M-V": 10.72, "PBE0-D3(BJ)": 10.76, "r²SCAN-D4": 11.05, "B2GP-PLYP-D3(BJ)": 10.6, "CCSD(T)": 10.7}, "agreement": "They agree on its sign, and span 0.45 eV (4% of ωB97M-V's).", "of_which_eV": {"zero-point": -0.02, "spin–orbit": -0.15}, "dissociation_energy_of_FeBr⁺_into_these_in_ωB97M-V_eV": 3.02}, {"dissociative ionisation": "e⁻ + FeBr → Fe + Br⁺ + 2 e⁻", "eV": {"ωB97M-V": 14.37, "PBE0-D3(BJ)": 14.86, "r²SCAN-D4": 15.13, "B2GP-PLYP-D3(BJ)": 14.48, "CCSD(T)": 14.5}, "agreement": "They agree on its sign, and span 0.76 eV (5% of ωB97M-V's).", "of_which_eV": {"zero-point": -0.02, "spin–orbit": -0.2}, "dissociation_energy_of_FeBr⁺_into_these_in_ωB97M-V_eV": 6.66}, {"dissociative attachment": "e⁻ + FeBr → Fe⁻ + Br", "eV": {"ωB97M-V": 2.55, "PBE0-D3(BJ)": 2.87, "r²SCAN-D4": 2.85, "B2GP-PLYP-D3(BJ)": 2.74, "CCSD(T)": 2.9}, "agreement": "They agree on its sign, and span 0.35 eV (14% of ωB97M-V's).", "of_which_eV": {"zero-point": -0.02, "spin–orbit": -0.15}, "dissociation_energy_of_FeBr⁻_into_these_in_ωB97M-V_eV": 4.37}, {"dissociative attachment": "e⁻ + FeBr → Fe + Br⁻", "eV": {"ωB97M-V": -0.58, "PBE0-D3(BJ)": -0.16, "r²SCAN-D4": -0.01, "B2GP-PLYP-D3(BJ)": -0.43, "CCSD(T)": -0.43}, "agreement": "They leave its sign open, as one is within 0.05 eV of zero, and span 0.57 eV (98% of ωB97M-V's).", "of_which_eV": {"zero-point": -0.02, "spin–orbit": 0.0}, "dissociation_energy_of_FeBr⁻_into_these_in_ωB97M-V_eV": 1.25}, {"ion pair": "e⁻ + FeBr → Fe⁺ + Br⁻ + e⁻", "eV": {"ωB97M-V": 7.49, "PBE0-D3(BJ)": 7.5, "r²SCAN-D4": 7.72, "B2GP-PLYP-D3(BJ)": 7.37, "CCSD(T)": 7.44}, "agreement": "They agree on its sign, and span 0.35 eV (5% of ωB97M-V's).", "of_which_eV": {"zero-point": -0.02, "spin–orbit": 0.0}}]}], "notes": ["In ωB97M-V the lowest dissociative ionisation here is e⁻ + FeBr → Fe⁺ + Br + 2 e⁻, at 10.72 eV. It's the lowest in the other methods too.", "In ωB97M-V the lowest dissociative attachment here is e⁻ + FeBr → Fe + Br⁻, at -0.58 eV. It's the lowest in the other methods too."]}, "structures": [{"species": "FeBr", "spin": "sextet", "⟨S²⟩_in_ωB97M-V": 8.75, "spins_relaxed": ["quartet", "sextet"], "electronic_energies_of_other_low_spins_over_this_one_eV": {"quartet": {"ωB97M-V": -0.17, "PBE0-D3(BJ)": 0.17, "r²SCAN-D4": 0.1, "B2GP-PLYP-D3(BJ)": 0.33}}, "in_ωB97X-D3(BJ)": {"parts": [{"part": "Fe", "count": 1, "Hirshfeld_charge_e": 0.29, "Hirshfeld_spin": 4.77}, {"part": "Br", "count": 1, "distances_Å": {"Fe–Br": 2.329}, "Hirshfeld_charge_e": -0.29, "Hirshfeld_spin": 0.23}], "zero_point_energy_eV": 0.019, "harmonic_wavenumbers_cm⁻¹": "302", "atoms_Å": "Fe 0.000 0.000 0.000; Br -0.163 0.807 2.179"}}, {"species": "FeBr⁺", "spin": "quintet", "⟨S²⟩_in_ωB97M-V": 6.01, "spins_relaxed": ["singlet", "triplet", "quintet", "septet"], "starts_relaxed": {"by DFT": 7}, "in_ωB97X-D3(BJ)": {"parts": [{"part": "Fe", "count": 1, "Hirshfeld_charge_e": 0.95, "Hirshfeld_spin": 3.69}, {"part": "Br", "count": 1, "distances_Å": {"Fe–Br": 2.186}, "Hirshfeld_charge_e": 0.05, "Hirshfeld_spin": 0.31}], "zero_point_energy_eV": 0.024, "harmonic_wavenumbers_cm⁻¹": "386", "atoms_Å": "Fe 0.000 0.000 0.000; Br -0.224 0.738 2.045"}}, {"species": "FeBr⁻", "spin": "quintet", "⟨S²⟩_in_ωB97M-V": 6.02, "spins_relaxed": ["singlet", "triplet", "quintet", "septet"], "starts_relaxed": {"by DFT": 7}, "in_ωB97X-D3(BJ)": {"parts": [{"part": "Fe", "count": 1, "Hirshfeld_charge_e": -0.51, "Hirshfeld_spin": 3.9}, {"part": "Br", "count": 1, "distances_Å": {"Fe–Br": 2.432}, "Hirshfeld_charge_e": -0.49, "Hirshfeld_spin": 0.1}], "zero_point_energy_eV": 0.013, "harmonic_wavenumbers_cm⁻¹": "212", "atoms_Å": "Fe 0.000 0.000 0.000; Br -0.139 0.840 2.278"}}], "notes_on_the_results": {"doubts": ["ωB97M-V is 0.36 eV from CCSD(T) for e⁻ + FeBr → Fe⁻ + Br, so the main value is unsure.", "The spin–orbit shift, which is only rough for a transition metal's ions, is 0.20 eV for e⁻ + FeBr → Fe + Br⁺ + 2 e⁻ (and over 0.1 eV for 3 more thresholds).", "The methods disagree on the spin of FeBr: the quartet is lower in ωB97M-V, by up to 0.17 eV. The relaxed FeBr is taken as the sextet in every method.", "The methods disagree on the spin of Fe⁺: the quartet is lower in ωB97M-V, by up to 0.13 eV. The relaxed Fe⁺ is taken as the sextet in every method."]}, "run_times": ["ωB97X-D3(BJ) relaxations of a neutral species, with its vibrations, and its single points in four functionals and with spin–orbit coupling, and its ions at that structure, its Hartree–Fock orbitals and its dipole in small fields, in PySCF, 3 runs (1 to 2 atoms): 18 to 315 s each on 4 vCPUs (AMD EPYC).", "CCSD(T) in a quadruple-zeta basis, in PySCF, 3 runs (2 atoms): 73 to 208 s each on 8 vCPUs (AMD EPYC).", "ωB97X-D3(BJ) relaxations of a cation, with its vibrations, and its single points in four functionals and with spin–orbit coupling, in PySCF, 3 runs (1 to 2 atoms): 17 to 150 s each on 4 vCPUs (AMD EPYC).", "ωB97X-D3(BJ) relaxations of an anion, with its vibrations, and its single points in four functionals and with spin–orbit coupling, in PySCF, 3 runs (1 to 2 atoms): 22 to 240 s each on 4 vCPUs (AMD EPYC).", "CCSD(T) in a quadruple-zeta basis, in PySCF, 6 runs (1 atoms): 13 to 33 s each on 4 vCPUs (AMD EPYC)."]}